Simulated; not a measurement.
{"formula": "Ce3Rh4Si4", "space_group": "Immm", "property": "electric field gradients and quadrupole couplings", "method": {"name": "r²SCAN", "program": "dft", "known_error": "In our tests on 74 crystals, none a known magnet or with a U, 83 quadrupole couplings lay typically 10% from the measured ones, but small ones can be far off, and in four salts with nearly degenerate d orbitals Fe's Mössbauer splittings were mostly 1.6 to 3 times too large."}, "notes": ["The gradients are for atoms at rest. Vzz is the tensor's principal value of largest size. A site's number counts its element's sites in the structure's order.", "Spin–orbit coupling is left out, which can move the gradients at and beside Ce. In our tests it moved some heavy elements' by next to nothing, and Bi's in Bi₂Se₃ by over half.", "The gradients are those of the magnetic state, whose order, uneven filling of the orbitals or slight distortion can give a site a gradient or an asymmetry that the structure's symmetry forbids. Where it makes a site's atoms differ, the largest is given.", "The remaining notes are on the crystal's structure and ground state.", "r²SCAN leaves the 4f electron of trivalent Ce at the Fermi level, which can make an insulator a metal. A partly filled 4f shell has several states in r²SCAN, and a calculation can end in one that is up to 0.1 eV per atom above the lowest.", "r²SCAN can give a metal moments that are too large, or that the real one lacks, and can choose the wrong order."], "caution": "Some of these results are doubtful; see the notes after them.", "structure": {"cell": {"a": 4.046, "b": 4.165, "c": 24.442}, "sites": [["Ce", "2a", 0, 0, 0], ["Ce", "4j", 0.5, 0, 0.3557], ["Rh", "4i", 0, 0, 0.2499], ["Rh", "4j", 0.5, 0, 0.0995], ["Si", "4i", 0, 0, 0.4516], ["Si", "4j", 0.5, 0, 0.1986]], "relaxed_in": "r²SCAN", "starting_structure": "a calculated one from the Materials Project"}, "values": {"sites": {"Ce1": {"Vzz_1e21_V_per_m2": null}, "Ce2": {"Vzz_1e21_V_per_m2": null}, "Rh1": {"Vzz_1e21_V_per_m2": 2.35, "asymmetry": 0.07, "Vzz_axis": "along c"}, "Rh2": {"Vzz_1e21_V_per_m2": 19.4, "asymmetry": 0.11, "Vzz_axis": "along a"}, "Si1": {"Vzz_1e21_V_per_m2": -2.11, "asymmetry": 0.28}, "Si2": {"Vzz_1e21_V_per_m2": -1.94, "asymmetry": 0.16}}}, "ground_state": {"method": "r²SCAN", "program": "dft", "energy_above_hull_meV_per_atom": 3, "magnetic_order": "ferromagnetic", "kind_of_order_is_decided_in_this_method": false}, "notes_on_the_results": {"notes": ["In 10²¹ V/m², Vzz comes out as +3.32 (asymmetry 0.66) at Ce1 and −6.0 (asymmetry 0.36) at Ce2. That isn't given as a value, since the f shell may be partly filled, and this calculation can't be relied on for which of its orbitals are filled.", "By Löwdin's projections, Rh1's d orbitals hold 8.36 electrons, and dxy + dx²−y² − (dxz + dyz)/2 − dz² is −0.16, with z along the axis of Vzz; Rh2's d orbitals hold 8.40 electrons, and dxy + dx²−y² − (dxz + dyz)/2 − dz² is −0.12, with z along the axis of Vzz. These counts move charge from anions to cations, so they compare only between sites with like neighbours, and to about 0.03 electron. A positive imbalance makes Vzz more positive, but uneven p orbitals, which aren't counted, often outweigh it.", "At Si1 and Si2, a coarser mesh of k-points may change the gradient by up to a quarter, or by 0.04 × 10²¹ V/m² where it is small.", "The remaining notes are on the crystal's structure and ground state.", "The magnetic order is undecided, since the lowest states are too close to rank with confidence."]}, "run_times": {"this_property": ["r²SCAN single point with electric field gradients, 2 runs (11 atoms, spin-polarised): 5.6 min (480 k-points) and 20 min (960 k-points) on 16 vCPUs (AMD EPYC).", "r²SCAN single point (11 atoms, 480 k-points, spin-polarised): 9.2 min on 16 vCPUs (AMD EPYC).", "Together these used 9.4 vCPU-hours."]}}